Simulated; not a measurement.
{"formula": "KSbH2Br8", "space_group": "P-1", "property": "band gap", "method": {"name": "HSE06, without phonons or spin–orbit coupling, but for the values that name the coupling", "program": "dft", "known_error": "In our tests on 31 oxides and halides of Zn, Cd, Ga, In, Ge, Sn or Sb, HSE06's gap was nearly always narrower than the measured one, by 0.55 eV on average."}, "notes": ["The change that spin–orbit coupling makes to the gap is from HSE06 made self-consistent with it.", "Coordinates of k are in the reciprocal axes of the conventional cell."], "caution": "The crystal's structure or ground state is in some doubt; see the notes after the results.", "values": {"band_gap_eV": 1.92, "gap_type": "indirect", "valence_top_at": "zone-boundary point k = (0, 0, 0.5)", "conduction_bottom_at": "Γ", "least_direct_gap_eV": 1.98, "least_direct_gap_at": "Γ", "band_gap_with_spin_orbit_eV": 1.91, "gap_type_with_spin_orbit": "direct, or nearly so", "least_direct_gap_with_spin_orbit_eV": 1.91}, "structure": {"cell": {"a": 6.719, "b": 6.806, "c": 8.98, "alpha": 116.05, "beta": 94.42, "gamma": 98.92}, "sites": [["K", "1a", 0, 0, 0], ["Sb", "1b", 0, 0, 0.5], ["H", "2i", 0.4573, 0.5142, 0.7789], ["Br", "2i", 0.0429, 0.6902, 0.2113], ["Br", "2i", 0.1786, 0.8091, 0.6469], ["Br", "2i", 0.3486, 0.2282, 0.5078], ["Br", "2i", 0.513, 0.7219, 0.9342]], "relaxed_in": "r²SCAN+rVV10", "starting_structure": "a calculated one from the Alexandria database"}, "ground_state": {"method": "r²SCAN+rVV10", "program": "dft", "energy_above_hull_meV_per_atom": 19, "band_gap_eV": 1.23, "band_gap_with_spin_orbit_eV": 1.23, "magnetic_order": "none"}, "notes_on_the_results": {"notes": ["The remaining notes are on the crystal's structure and ground state.", "The crystal's relaxation moved far from the starting structure."]}, "run_times": {"this_property": ["HSE06 single point with band energies (12 atoms, 45 k-points, bands at 8 k-points): 25 s on 32 vCPUs (Intel Xeon).", "HSE06 single point with band energies (12 atoms, 12 k-points, bands at 1 k-point): 13 s on 16 vCPUs (Intel Xeon).", "HSE06+SOC single point with band energies (12 atoms, 12 k-points, bands at 1 k-point): 30 s on 16 vCPUs (AMD EPYC).", "Together these used 25 vCPU-minutes."]}}